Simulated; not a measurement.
{"formula": "C12H16CaK2N12O16", "space_group": "C2/m", "property": "point defect", "of": {"defect": "Eu on Ca's site"}, "method": {"name": "r²SCAN+rVV10 supercell at one k-point, searched from several starting structures in PBEsol, corrected for its size, and set against HSE06's band edges", "program": "VASP 6.6.1, with our DFT code for the band edges and the permittivity, and pydefect 0.10.1 for the correction", "known_error": "Levels of a 4f shell weren't checked against measurement, but in r²SCAN Eu's lay 1.1 and 2.9 eV nearer the valence band, in two crystals, than an empirical model of spectra puts them; formation energies were 0.5 eV off for Schottky and Frenkel pairs, nearly all in halides, and a like calculation of neutral oxygen vacancies was 0.8 eV off."}, "notes": ["Charges from +3 to −1 were calculated, in a supercell of 118 atoms whose images lie 10.5 Å apart. There, at one mean-value k-point, away from Γ, VASP relaxed 20 defect structures with PBEsol, and then, with r²SCAN+rVV10, the best at each charge that the defect held. A relaxation stops, often at its first step in the second functional, once it is predicted to gain under 4 meV more in the first or 8 meV in the second, and that gain is counted. One that runs out of steps may have up to 50 meV left. The size correction (after Kumagai and Oba) uses a static permittivity of 4.0 to 9.0 by axis.", "Each charge's spin was set by Hund's rule. Only the nearest neighbours are listed, so longer bonds may be left out.", "The remaining notes are on the crystal's structure and ground state.", "The gap in r²SCAN+rVV10 is typically 20 to 30% too narrow, by our tests."], "caution": "Some of these results are doubtful; see the notes after them.", "structure": {"cell": {"a": 10.487, "b": 16.267, "c": 6.841, "beta": 97.97}, "sites": [["K", "4i", 0.3602, 0, 0.2213], ["Ca", "2a", 0, 0, 0], ["C", "4g", 0, 0.3208, 0], ["C", "4h", 0, 0.3141, 0.5], ["C", "8j", 0.1024, 0.1832, 0.5909], ["C", "8j", 0.1032, 0.1901, 0.0906], ["O", "4g", 0, 0.3962, 0], ["O", "4h", 0, 0.3894, 0.5], ["O", "4i", 0.1058, 0, 0.3318], ["O", "4i", 0.1923, 0, 0.8579], ["O", "8j", 0.1997, 0.1476, 0.676], ["O", "8j", 0.1999, 0.1538, 0.1748], ["N", "4g", 0, 0.1489, 0], ["N", "4h", 0, 0.1414, 0.5], ["N", "8j", 0.1009, 0.2681, 0.59], ["N", "8j", 0.1005, 0.2751, 0.0911], ["H", "8j", 0.0753, 0.0482, 0.398], ["H", "8j", 0.1787, 0.2986, 0.6681], ["H", "8j", 0.1776, 0.306, 0.1687], ["H", "8j", 0.2018, 0.0487, 0.7766]], "relaxed_in": "r²SCAN+rVV10", "starting_structure": "a measured one from the Crystallography Open Database"}, "values": {"stable_charges": null, "transition_levels": null, "formation_energy_with_fermi_level_at_valence_band_top_eV": null, "formation_energy_with_fermi_level_in_mid_gap_eV": null}, "ground_state": {"method": "r²SCAN+rVV10", "program": "our DFT code", "energy_above_hull_meV_per_atom": 6, "magnetic_order": "none"}, "notes_on_the_results": {"notes": ["The band edges are HSE06's, by our DFT code, 6.2 eV apart. Aligned by the mean electrostatic potential, HSE06's valence-band top lies 0.70 eV below r²SCAN+rVV10's, and its conduction-band bottom 0.47 eV above r²SCAN+rVV10's, whose gap is 5.03 eV with the supercell's settings. Unless it is said below, a deep level stays put while those edges move, so its depth changes by that edge's shift.", "The defect's levels aren't settled, since at a charge of +3 a run didn't finish or didn't settle.", "The study goes on without counting those runs of the defect, so none of the numbers below is settled. That leaves no calculated state at a charge of +3, though one there may be stable. It may lie far lower, so any formation energy below may be far too high, and any charge beyond those that were calculated is a guess. As the Fermi level rises through the gap, the defect's charge goes from +1 to 0. (+1/0) lies 3.09 eV above the valence-band top and 3.11 eV below the conduction-band bottom.", "At a charge of +1, with six unpaired electrons and 98% of the atoms' spin on one Eu, it has 6 O at 2.36 to 2.78 Å, 2 N at 2.43 Å and 6 H at 2.82 to 2.97 Å, where Ca had 4 O at 2.36 to 2.38 Å, 2 N at 2.42 Å and 6 H at 2.84 to 2.89 Å, and lies 0.5 Å off the site. At a charge of 0, with seven unpaired electrons and 98% of the atoms' spin on one Eu, it has 4 O at 2.48 to 2.56 Å, 2 N at 2.50 Å and 6 H at 2.89 to 3.01 Å, where Ca had 4 O at 2.36 to 2.38 Å, 2 N at 2.42 Å and 6 H at 2.84 to 2.89 Å, and lies 0.4 Å off the site.", "Formation energy, not settled: 0.58 eV with the Fermi level in mid-gap (−2.51 eV at the valence-band top and 0.58 eV at the conduction-band bottom), with chemical potentials, counted from the elements at 0 K, of −5.68 eV for Eu and −5.66 eV for Ca, in equilibrium with elemental C, solid CaCO₃ from the Materials Project, solid C₃H₃O₃N₃ from the Materials Project, solid NH₄CH₂O₂N from the Materials Project, solid KC₃H₂O₃N₃·H₂O, solid K₂C₃O₃N₃H and solid KEu(CO₃)₂ (structure by analogy). By these energies the crystal can't form from H₂, N₂ and O₂ at 1000 K and 1 bar (−0.71 eV for H, −1.03 eV for N and −1.10 eV for O), so, of the growths that its competing phases allow, the one that needs the least of those gases is taken, whether or not it is the best. Where the energy is below zero, the defect would form until it had moved the Fermi level. These energies put the crystal 4 meV per atom above its competing phases of other formulas, which is within the functional's error, so it is taken as level with them, which narrows the chemical potentials' range or fixes them.", "At a charge of +1 the defect can capture an electron from the conduction-band bottom, which frees 3.11 eV. Its luminescence isn't settled, since its levels aren't, so these numbers are only for information. The atoms then move, by 3.6 amu^½ Å in mass-weighted distance, and give 0.86 eV to phonons, so the emission peaks at 2.25 eV. Of that relaxation, 0.36 eV is the correction for the cell's size, mostly for the ions' polarisation beyond it. The motion and its forces are only those within the cell. By the forces that set off that motion, the phonons' mean energy is 99 meV, and so the Huang–Rhys factor is 8.7. That makes the band 0.69 eV wide at half its height in the cold, and 0.70 eV at 300 K. The two states' parabolas cross 1.5 eV up, which is the classical barrier to capture without light. Any error in HSE06's gap passes into these energies.", "At a charge of +3 at least one starting structure didn't settle, or rearranged the whole cell, and is left out. Where Eu has a partly filled d or f shell, its levels are less sure, since r²SCAN misplaces such a shell. Spin–orbit coupling is left out, though it is strong in the f shell of Eu."]}, "run_times": {"this_property": ["Our DFT code, r²SCAN single point, 2 runs (59 atoms): 14 s (24 k-points) and 21 s (80 k-points) on 16 vCPUs (AMD EPYC).", "Our DFT code, r²SCAN single point with band energies, 3 runs (59 atoms): from 17 s (24 k-points, bands at 32 k-points) to 23 s (36 k-points, bands at 4 k-points) on 16 vCPUs, summing to 62 s.", "Our DFT code, HSE06 single point with band energies (59 atoms, 12 k-points, bands at 3 k-points): 5.1 min on 16 vCPUs (Intel Xeon).", "Our DFT code, r²SCAN DFPT Γ-point phonons, permittivity and Born charges with their ground state (59 atoms, 24 k-points, further k-points of its own for the field's response): 4.2 min on 16 vCPUs (Intel Xeon).", "pydefect, finite-size charge corrections, 19 runs: 2 to 4 s each on 4 vCPUs, summing to 44 s.", "Its runs, timed or not, include those on the perfect crystal, and any on an element, but not those behind its hull of competing phases."]}}